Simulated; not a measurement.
{"formula": "C6H2CaO4S", "space_group": "Pbcm", "property": "refractive index and optical absorption", "method": {"name": "r²SCAN+rVV10 by independent particles, moved to HSE06's gap, without excitons, local fields, phonons or spin–orbit coupling", "program": "dft", "known_error": "In our tests on 54 crystals with direct gaps over 1.2 eV, it missed the refractive index measured below the gap by 3% on average, while Abbe numbers were about a quarter too high, and absorption near the edge was often only half the measured."}, "notes": ["Local fields, which are strong in a molecule or a molecular ion, would lower the index most along its bonds, and can halve the birefringence, though they hardly changed a carbonate's.", "The onsets share the error of HSE06's gap. In our tests on 150 semiconductors to which it gave 1 to 4 eV, HSE06 missed the measured gap by 0.3 eV on average, and was up to about 1 eV too narrow in ionic ones.", "Coordinates of k are in the reciprocal axes of the conventional cell.", "The remaining notes are on the crystal's structure and ground state.", "The gap in r²SCAN+rVV10 is typically 20 to 30% too narrow, by our tests."], "structure": {"cell": {"a": 5.333, "b": 6.816, "c": 18.079}, "sites": [["Ca", "4c", 0.1562, 0.25, 0], ["H", "8e", 0.1058, 0.5265, 0.1768], ["C", "8e", 0.0479, 0.5219, 0.7112], ["C", "8e", 0.2679, 0.5951, 0.6822], ["C", "8e", 0.3366, 0.6124, 0.6036], ["O", "8e", 0.1686, 0.5641, 0.5562], ["O", "8e", 0.4482, 0.1712, 0.5877], ["S", "4d", 0.4725, 0.8332, 0.25]], "relaxed_in": "r²SCAN+rVV10", "starting_structure": "a measured one from the Crystallography Open Database"}, "values": {"refractive_index_at_long_wavelengths": 1.89, "electronic_permittivity": 3.57, "refractive_index_at_589_nm": 1.96, "refractive_index_at_589_nm_by_polarisation": {"along a": 2.03, "along b": 1.68, "along c": 2.15}, "birefringence_at_long_wavelengths": 0.383, "birefringence_at_589_nm": 0.467, "abbe_number": 15, "onset_of_direct_absorption_at_1_per_μm_eV": 3.72, "onset_above_band_gap_eV": 0.05, "onset_of_direct_absorption_at_10_per_μm_eV": 3.99, "direct_absorption_at_589_nm_per_μm": 0, "efficiency_of_an_ideal_solar_cell_0.5_μm_thick_by_direct_absorption_percent": 0.5}, "ground_state": {"method": "r²SCAN+rVV10", "program": "dft", "energy_above_hull_meV_per_atom": 182, "magnetic_order": "none"}, "notes_on_the_results": {"notes": ["Every transition is moved up by 0.68 eV, which makes the least direct gap 3.69 eV, as in HSE06. The band gap in HSE06 is 3.67 eV, and without phonons nothing is absorbed between the two.", "The transition across r²SCAN+rVV10's least direct gap, at the zone-boundary point k = (0.5, 0, 0), is weak: its Kane energy 2|p|²/m is 0.17 eV, as a mean over polarisations (0.00 along a, 0.50 along b and 0.00 along c). That is summed over the 2 transitions within about 0.03 eV of the lowest. The first transition at that point whose mean Kane energy is 1 eV or more lies 0.33 eV higher.", "Some polarisation reaches 1 per μm at 3.69 eV, and at 3.95 eV all of them do, a spread of 0.25 eV. By axis, it is first reached at 3.72 eV along a, 3.69 eV along b and 3.95 eV along c.", "Up to 11 eV, the mean ε₂, smoothed by 0.1 eV, has 5 peaks, of which the lowest in energy and the most prominent are 7.5 at 4.2 eV, 2.9 at 5.9 eV, 3.3 at 9.5 eV and 3.0 at 10.4 eV."]}, "run_times": {"this_property": ["HSE06 single point with band energies (56 atoms, 18 k-points, bands at 7 k-points): 43 s on 32 vCPUs (AMD EPYC).", "r²SCAN+rVV10 single point with independent-particle optics (56 atoms, 24 k-points, 12-point k-mesh for the optics, 301 bands, k·p interpolation between the k-points): 42 s on 16 vCPUs (AMD EPYC).", "r²SCAN+rVV10 single point with independent-particle optics (56 atoms, 24 k-points, 1 k-point for the optics, 102 empty bands): 26 s on 16 vCPUs (AMD EPYC).", "Together these used 41 vCPU-minutes."]}}